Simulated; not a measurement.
{"formula": "C12H12Br2Cl2CuN2", "space_group": "P-1", "property": "band gap", "method": {"name": "HSE06, without phonons or spin–orbit coupling", "program": "dft", "known_error": "In our tests on 44 magnetic insulators of 3d metals, HSE06 missed the measured gap, mostly an edge of absorption, by 0.7 eV on average, and was usually too wide."}, "notes": ["The least direct gap is taken within one spin.", "HSE06's band edges were sought on its k-mesh, at points where the ground state's bands lie at or near their edges, and where its own levels pointed to a narrower gap. So a place that symmetry doesn't fix is usually taken from those bands, and is only rough.", "Excitations within a partly filled d shell can absorb light far below this gap.", "Coordinates of k are in the reciprocal axes of the conventional cell.", "The remaining notes are on the crystal's structure and ground state.", "r²SCAN binds monovalent Cu in halides too weakly against divalent Cu and the metal, by 0.3 to 0.5 eV for each Cu atom in our tests against measurement. So it makes the real CuCl, CuBr and CuI unstable, and halides with less Cu too stable.", "r²SCAN+rVV10 can choose the wrong magnetic order, or give one to a crystal that really has none."], "caution": "The crystal's structure or ground state is in some doubt; see the notes after the results.", "structure": {"cell": {"a": 6.153, "b": 7.253, "c": 9.417, "alpha": 104.35, "beta": 91.03, "gamma": 114.9}, "sites": [["N", "2i", 0.1213, 0.1429, 0.8458], ["H", "2i", 0.0785, 0.7192, 0.5704], ["H", "2i", 0.2787, 0.9633, 0.5427], ["H", "2i", 0.2801, 0.7285, 0.4368], ["H", "2i", 0.3239, 0.4544, 0.56], ["H", "2i", 0.3735, 0.507, 0.2379], ["H", "2i", 0.4791, 0.281, 0.9411], ["Cu", "1a", 0, 0, 0], ["C", "2i", 0.0369, 0.8794, 0.2627], ["C", "2i", 0.0237, 0.2278, 0.629], ["C", "2i", 0.162, 0.7968, 0.487], ["C", "2i", 0.2678, 0.3642, 0.6399], ["C", "2i", 0.3562, 0.2721, 0.8526], ["C", "2i", 0.4358, 0.3866, 0.7511], ["Br", "2i", 0.1009, 0.7172, 0.8756], ["Cl", "2i", 0.3336, 0.0521, 0.2615]], "relaxed_in": "r²SCAN+rVV10", "starting_structure": "a measured one from the Crystallography Open Database"}, "values": {"band_gap_eV": 2.88, "gap_type": "between opposite spins", "valence_top_at": "zone-boundary point k = (0, 0.5, 0)", "conduction_bottom_at": "zone-boundary point k = (0, 0.5, 0)", "least_direct_gap_eV": 3.18, "least_direct_gap_at": "near k = (0.19, −0.37, 0.02)", "sizes_of_the_largest_moments_within_atomic_spheres_μB": {"Cu": 0.61}}, "ground_state": {"method": "r²SCAN+rVV10", "program": "dft", "energy_above_hull_meV_per_atom": 234, "band_gap_eV": 1.28, "magnetic_order": "ferromagnetic", "kind_of_order_is_decided_in_this_method": false}, "notes_on_the_results": {"notes": ["The valence top is in the majority spin, and the conduction bottom in the other.", "The remaining notes are on the crystal's structure and ground state.", "The magnetic order is undecided, since the lowest states are too close to rank with confidence."]}, "run_times": {"this_property": ["HSE06 single point with band energies (31 atoms, 24 k-points, bands at 5 k-points, spin-polarised): 35 s on 16 vCPUs (AMD EPYC)."]}}